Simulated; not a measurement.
{"formula": "LaRhPtIn", "space_group": "P-6m2", "property": "Bader charges", "method": {"name": "r²SCAN, with Bader's analysis of the density", "program": "our DFT code", "known_error": "In our tests on over 100 crystals, our DFT code's and VASP's mean charges of an element differed by 0.01 e in the median, and by about 0.3 e at most, in perchlorates, where our DFT code's match a calculation with all the electrons."}, "notes": ["Sites are numbered by element in the order of the structure's list, and are given only where an element's atoms differ by 0.05 e or more.", "A Bader charge is not an oxidation state: in a salt it's usually smaller, and in an alloy it also counts how the atoms share the space.", "Our own script averages the atoms' charges, and gives any maximum of the density on a bond between two like atoms of a non-metal or metalloid to those atoms.", "Electrons between the atoms, as in an electride, count as an atom's unless the density has a maximum there.", "The values leave out spin–orbit coupling."], "structure": {"cell": {"a": 4.578, "c": 9.486}, "sites": [["La", "1a", 0, 0, 0], ["La", "1d", "1/3", "2/3", 0.5], ["Rh", "2g", 0, 0, 0.3292], ["Pt", "2h", "1/3", "2/3", 0.1726], ["In", "2i", "2/3", "1/3", 0.2559]], "relaxed_in": "r²SCAN", "starting_structure": "a calculated one from the Open Quantum Materials Database"}, "values": {"mean_charges_e": {"La": 1.55, "Rh": -0.84, "Pt": -1.18, "In": 0.46}, "charges_of_unlike_sites_e": {"La1": 1.61, "La2": 1.5}, "mean_basin_volumes_Å3": {"La": 21.0, "Rh": 21.4, "Pt": 24.4, "In": 19.3}}, "ground_state": {"method": "r²SCAN", "program": "our DFT code", "energy_above_hull_meV_per_atom": 63, "magnetic_order": "none"}, "run_times": {"this_property": ["Our DFT code, r²SCAN single point with Bader charges (8 atoms, 726 k-points): 32 s on 4 vCPUs (AMD EPYC)."]}}